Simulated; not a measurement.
{"formula": "ScCoPdSn", "space_group": "F-43m", "property": "magnetic ground state among collinear orders", "method": {"name": "r²SCAN", "program": "dft", "known_error": "On metals of V to Ni other than oxides and halides in our tests, it told rightly whether a magnet has a net moment or is an antiferromagnet in 82 of 96, made strong magnets' net moments 14% too large on average, and gave moments to 13 of 22 that have no magnetic order. Its competing phases and elements may have used any of our builds. Put on one zero, their energies agreed within 0.13 meV per atom in nine of ten, but about one magnetic run in fifty ended in another state."}, "notes": ["The moments are spins alone, and a site's is that within a sphere whose radius is about 0.4 of its atom's shortest bond.", "The values with spin–orbit coupling rest on a further run, with no atom moved and the spins started along c. All the others leave it out.", "r²SCAN puts the magnetic metals Cr, Fe and Co too low in energy beside many of their compounds, so one that has been made can seem unstable, most of all where that element is among its competing phases.", "Plain r²SCAN's moments in the antiferromagnetic metals that we tested were about right where the measured ones are large, but 1 to 2 μB too high where those are about 2 μB or less. Plain r²SCAN also gives moments, small or large, to many metals that have no magnetic order."], "caution": "Some of these results are doubtful; see the notes after them.", "values": {"magnetic_order": "antiferromagnetic", "kind_of_order_is_decided_in_this_method": false, "net_moment_μB_per_formula_unit": 0.0, "site_moments_μB": {"Co": [1.71, -1.71], "Pd": [0.03, -0.03]}, "with_spin_orbit": {"sizes_of_spin_moments_μB": {"Co": 1.71}}, "without_it_on_the_same_k_points": {"sizes_of_spin_moments_μB": {"Co": 1.71}}, "list_of_orders": [{"order": "the ground state's order (spins opposed in 2/3 of the Co–Co pairs at 4.54 Å and none at 6.43 Å)", "energy_meV_per_magnetic_atom": -1.3}, {"order": "parallel spins", "energy_meV_per_magnetic_atom": 0}, {"order": "spins opposed in 2/3 of the Co–Co pairs at 4.54 Å and 1/3 at 6.43 Å", "energy_meV_per_magnetic_atom": 7.6}, {"order": "spins opposed in 1/4 of the Co–Co pairs at 4.54 Å and half at 6.43 Å", "energy_meV_per_magnetic_atom": 7.8}]}, "structure": {"cell": {"a": 6.424}, "sites": [["Sc", "4a", 0, 0, 0], ["Co", "4c", 0.25, 0.25, 0.25], ["Pd", "4d", 0.75, 0.75, 0.75], ["Sn", "4b", 0.5, 0.5, 0.5]], "relaxed_in": "r²SCAN", "starting_structure": "a calculated one from the Open Quantum Materials Database"}, "ground_state": {"method": "r²SCAN", "program": "dft", "energy_above_hull_meV_per_atom": 53}, "notes_on_the_results": {"notes": ["By their coarse meshes of k-points, the list's energies can be several meV off.", "The magnetic order is undecided, since the lowest states are too close to rank with confidence. One of them has a net moment of 1.8 μB per formula unit, and the values are for another. Spins are opposed in 2/3 of the Co–Co pairs at 4.54 Å and in none at 6.42 Å. The spins form alternating (100) layers, 3.2 Å apart.", "This is the lowest state found from six collinear starts. The list's distances and energies, per Co, are from rougher runs with fewer k-points, on the structure relaxed from parallel spins. With the two compared states relaxed and with the full k-points, this state lies 1.0 meV per Co below parallel spins. The list leaves out further states, from +16.7 up.", "In its magnetic order, a distortion strains the crystal by up to 0.4%, which is averaged out in the structure that is given."]}}